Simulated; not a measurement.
{"formula": "BaSr2SbN", "space_group": "P4/mmm", "property": "band gap", "method": {"name": "HSE06, without phonons or spin–orbit coupling, but for the values that name the coupling", "program": "dft", "known_error": "In our tests on 27 semiconductors to which it gave under 1 eV, HSE06 missed the measured gap by 0.2 eV on average."}, "notes": ["The change that spin–orbit coupling makes to the gap is from HSE06 made self-consistent with it."], "caution": "Some of these results are doubtful; see the notes after them.", "values": {"band_gap_eV": 0.4, "gap_type": "direct", "valence_top_at": "Γ", "conduction_bottom_at": "Γ", "least_direct_gap_eV": 0.4, "band_gap_with_spin_orbit_eV": 0.38, "least_direct_gap_with_spin_orbit_eV": 0.38}, "structure": {"cell": {"a": 5.211, "c": 5.419}, "sites": [["Ba", "1a", 0, 0, 0], ["Sr", "2e", 0, 0.5, 0.5], ["Sb", "1c", 0.5, 0.5, 0], ["N", "1b", 0, 0, 0.5]], "relaxed_in": "r²SCAN+rVV10", "starting_structure": "a calculated one from the Alexandria database"}, "ground_state": {"method": "r²SCAN+rVV10", "program": "dft", "energy_above_hull_meV_per_atom": 46, "band_gap_eV": 0.0, "band_gap_with_spin_orbit_eV": 0.0, "magnetic_order": "none"}, "notes_on_the_results": {"notes": ["In so narrow a gap the coupling may have inverted the bands, which this calculation doesn't check.", "The remaining notes are on the crystal's structure and ground state.", "The ground state's bands, in r²SCAN+rVV10, touch or overlap only slightly, and that functional can close a real gap."]}, "run_times": {"this_property": ["HSE06 single point with band energies, 2 runs (5 atoms, 5×5×5 k-mesh): 10 s (bands at 3 k-points) and 12 s (bands at 5 k-points) on 16 vCPUs (AMD EPYC).", "HSE06+SOC single point with band energies, 3 runs (5 atoms, 5×5×5 k-mesh): from 84 s (bands at 5 k-points) to 1.7 min (bands at 2 k-points) on 16 vCPUs (AMD EPYC), summing to 4.5 min.", "Together these used 78 vCPU-minutes."]}}